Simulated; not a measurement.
{"formula": "Mo2O2(PO4)(P2O7)", "space_group": "P-1", "property": "orbital make-up of the electronic states", "method": {"name": "r²SCAN+U (U = 2.7 eV on Mo), with Löwdin's projections of the states", "program": "our DFT code", "known_error": "In our tests on eleven compounds of Cr to Ni, VASP's U, which acts on other orbitals than our DFT code's, gave the d states 1 to 9 points more of the valence edge, in one made the lowest empty state another band's, and moved the d states' centre up by up to 0.4 eV and the anion's p down by up to 0.6 in the five where those were compared, while another choice of orbitals often changes a share by 10 to 60% of itself."}, "notes": ["Our DFT code projects the states on free atoms' orbitals, made orthogonal by Löwdin's method, and our own script averages over energy, so counts and shares are approximate.", "A shell's centre is the mean energy of the middle 80% of its filled states, over all its element's atoms, and its marks are the means around their 10% and 90% points. Its count includes its share of the bonds, so a formally empty shell has one too.", "What a shell has below the lowest energy that is counted, as in the 2s bands of N, O and F, is left out, so its count can be short.", "Energies are from the valence-band top, and states are counted down to −12 eV. A shell may have gaps between its marks, so its centre is a mean and needn't be a level. Weight in a distant band can pull a mark far out, and the centre too.", "The U lowers the filled states of the shell that it acts on and raises the empty ones, so these figures depend on its size.", "The shares of the highest filled and the lowest empty state are means over any states that are degenerate with them. Those within 0.3 eV can differ, since a flatter band nearby can outweigh that state.", "The rest of the states lies in shells that aren't named, such as most elements' outer s, or in no orbital, as between the atoms. Most metals' empty p shells aren't projected on, so their neighbours' counts and shares take in part of that weight.", "The remaining notes are on the crystal's structure and ground state.", "The gap in r²SCAN+U may be too narrow, but a U on Mo or W can also open a gap in a crystal that is really a metal.", "r²SCAN+U can choose the wrong magnetic order, or give one to a crystal that really has none.", "A U can give moments to a compound with one d electron that really has none, as it does the metal SrVO₃, and VO₂, whose ions really pair."], "caution": "The crystal's structure or ground state is in some doubt; see the notes after the results.", "structure": {"cell": {"a": 8.903, "b": 8.862, "c": 8.999, "alpha": 106.53, "beta": 110.92, "gamma": 109.62}, "sites": [["Mo", "2i", 0.1826, 0.1651, 0.3379], ["Mo", "2i", 0.1733, 0.515, 0.8422], ["P", "2i", 0.0167, 0.7637, 0.0156], ["P", "2i", 0.4211, 0.3275, 0.7642], ["P", "2i", 0.4197, 0.5922, 0.6533], ["O", "2i", 0.0318, 0.614, 0.3426], ["O", "2i", 0.0158, 0.8953, 0.6642], ["O", "2i", 0.1021, 0.1874, 0.1066], ["O", "2i", 0.1059, 0.4101, 0.9858], ["O", "2i", 0.1367, 0.7121, 0.9429], ["O", "2i", 0.1406, 0.9134, 0.2065], ["O", "2i", 0.2664, 0.3437, 0.7967], ["O", "2i", 0.2863, 0.4379, 0.4643], ["O", "2i", 0.3064, 0.6312, 0.7425], ["O", "2i", 0.3354, 0.1779, 0.577], ["O", "2i", 0.4436, 0.6834, 0.0899], ["O", "2i", 0.4447, 0.2433, 0.3317], ["O", "2i", 0.4718, 0.484, 0.233]], "relaxed_in": "r²SCAN+U (U = 2.7 eV on Mo)", "starting_structure": "a calculated one from the Materials Project"}, "values": {"filled_shells": {"Mo 4d": {"electrons_per_atom": 3.4, "centre_eV": -5.07, "lower_mark_eV": -8.1, "upper_mark_eV": -1.9}, "P 3p": {"electrons_per_atom": 1.0, "centre_eV": -6.38, "lower_mark_eV": -9.0, "upper_mark_eV": -3.0}, "O 2p": {"electrons_per_atom": 4.9, "centre_eV": -3.97, "lower_mark_eV": -7.7, "upper_mark_eV": -1.8}}, "shares_within_0.3_eV_of_the_valence_band_top_percent": {"O 2p": 50, "Mo 4d": 46, "P 3p": 1, "the rest": 3}, "shares_within_0.3_eV_of_the_conduction_band_bottom_percent": {"Mo 4d": 66, "O 2p": 28, "P 3p": 2, "the rest": 5}, "shares_of_the_highest_filled_state_percent": {"O 2p": 51, "Mo 4d": 45, "P 3p": 1, "the rest": 3}, "shares_of_the_lowest_empty_state_percent": {"Mo 4d": 68, "O 2p": 25, "P 3p": 3, "the rest": 5}, "other_spins_edge_below_the_valence_band_top_eV": 1.2, "other_spins_edge_above_the_conduction_band_bottom_eV": 0.02, "top_and_bottom_have_opposite_spins": false}, "ground_state": {"method": "r²SCAN+U", "program": "our DFT code", "energy_above_hull_meV_per_atom": 10, "magnetic_order": "ferromagnetic", "kind_of_order_is_decided_in_this_method": false}, "notes_on_the_results": {"notes": ["The remaining notes are on the crystal's structure and ground state.", "The crystal lies 10 meV per atom above another structure of this formula, one from the Materials Project in space group P2_1/c.", "The magnetic order is undecided, since the lowest states are too close to rank with confidence.", "The gap depends on the order: in r²SCAN+U and on the same k-points, another state, with opposed spins and no net moment, has a gap that is 0.16 eV wider.", "The electrons with a U may settle in several states, and this is the lowest that a search found in this cell."]}, "run_times": {"this_property": ["Our DFT code, r²SCAN+U single point with density of states (36 atoms, 4×4×4 k-mesh, 8×8×8 k-mesh for the density of states, spin-polarised): 9.3 min on 16 vCPUs (Intel Xeon)."]}}